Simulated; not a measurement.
{"formula": "LaMgAu4Al2", "space_group": "R-3m", "property": "electric field gradients and quadrupole couplings", "method": {"name": "r²SCAN", "program": "dft", "known_error": "These runs use's own PAW data, which differ from the ground state's."}, "notes": ["The gradients are for atoms at rest. Vzz is the tensor's principal value of largest size. A coupling is the size of eQVzz/h, for the isotope's tabulated quadrupole moment Q (Stone, IAEA, INDC(NDS)-0833, 2021). A site's number counts its element's sites in the structure's order.", "Spin–orbit coupling is left out, which can move the gradients at and beside Au. In our tests it moved some heavy elements' by next to nothing, and Bi's in Bi₂Se₃ by over half."], "caution": "Some of these results are doubtful; see the notes after them.", "values": {"sites": {"La": {"Vzz_1e21_V_per_m2": -0.29, "asymmetry": 0.0, "isotope": "139La", "quadrupole_coupling_size_MHz": 1.47, "highest_NQR_line_MHz": 0.314}, "Mg": {"Vzz_1e21_V_per_m2": 0.56, "asymmetry": 0.0, "isotope": "25Mg", "quadrupole_coupling_size_MHz": 2.7, "highest_NQR_line_MHz": 0.811}, "Au1": {"Vzz_1e21_V_per_m2": -0.95, "asymmetry": 0.0, "Vzz_axis": "along c (towards a neighbouring Al)", "isotope": "197Au", "quadrupole_coupling_size_MHz": 12.6, "highest_NQR_line_MHz": 6.3}, "Au2": {"Vzz_1e21_V_per_m2": 9.66, "asymmetry": 0.0, "Vzz_axis": "along c (towards a neighbouring Mg)", "isotope": "197Au", "quadrupole_coupling_size_MHz": 128, "highest_NQR_line_MHz": 63.9}, "Al": {"Vzz_1e21_V_per_m2": 0.87, "asymmetry": 0.0, "isotope": "27Al", "quadrupole_coupling_size_MHz": 3.1, "highest_NQR_line_MHz": 0.93}}}, "structure": {"cell": {"a": 4.466, "c": 27.277}, "sites": [["La", "3a", 0, 0, 0], ["Mg", "3b", 0, 0, 0.5], ["Au", "6c", 0, 0, 0.1322], ["Au", "6c", 0, 0, 0.3999], ["Al", "6c", 0, 0, 0.2378]], "relaxed_in": "r²SCAN", "starting_structure": "a calculated one from the Alexandria database"}, "ground_state": {"method": "r²SCAN", "program": "dft", "energy_above_hull_meV_per_atom": 77, "magnetic_order": "none"}, "notes_on_the_results": {"notes": ["At Au1, a coarser mesh of k-points changes the gradient by 8%.", "By Löwdin's projections in the DFT code, Au1's d orbitals hold 9.70 electrons, and dxy + dx²−y² − (dxz + dyz)/2 − dz² is 0.00, with z along the axis of Vzz; Au2's d orbitals hold 9.61 electrons, and dxy + dx²−y² − (dxz + dyz)/2 − dz² is −0.04, with z along the axis of Vzz. These counts move charge from anions to cations, so they compare only between sites with like neighbours, and to about 0.03 electron. A positive imbalance makes Vzz more positive, but uneven p orbitals, which aren't counted, often outweigh it.", "The gradient at Au1 and Au2 is less sure than the known error says. Those of linear gold(I) were 11 to 38% too small, and those of square-planar gold(III) up to 1.9 mm/s off, most of all where the measured one is near zero.", "At La, Mg and Al, a coarser mesh of k-points may change the gradient by up to a quarter, or by 0.04 × 10²¹ V/m² where it is small."]}, "run_times": {"this_property": ["r²SCAN single point with electric field gradients (8 atoms, 2,700 k-points): 2.4 min on 4 vCPUs (Intel Xeon).", "r²SCAN single point with electric field gradients on a coarser k-mesh as a check (8 atoms, 1,372 k-points): 47 s on 4 vCPUs (Intel Xeon).", "r²SCAN single point (8 atoms, 722 k-points): 27 s on 4 vCPUs (Intel Xeon).", "Together these used 15 vCPU-minutes."]}}